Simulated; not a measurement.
{"material": "amorphous Y₀.₈Mg₀.₂O₁.₄ on 4H-SiC", "family": "amorphous insulators on GaN and silicon carbide", "design": {"channel": "4H-SiC", "host": "Y", "guest": "Mg", "share": 0.2, "nitrogen": 0}, "what": "one cell of amorphous Y₀.₈Mg₀.₂O₁.₄", "formula": "Mg9Y36O63", "method": "Quenched from the melt with the learned potential PET-MAD, which also gave the vibrations, and relaxed with its cell in r²SCAN (our DFT code). The gap with vibrations is from one snapshot, so its difference from the gap at rest is noisy. A gap is at Γ. It passes over one filled level for every 20 anions, and up to as many empty ones that are spread over fewer than ten atoms. The optical permittivity is from r²SCAN in VASP.", "check_against_measurements": {"summary": "Barriers for holes were compared with 18 photoemission values from three groups, mostly of simple oxides on GaN. A change of insulator within one group's values was 0.63 eV off, against 1.03 eV for predicting no change, but among the metal oxides alone it was hardly better than predicting no change. Barriers for electrons failed the same check (1.6 eV off, no better than no change), and oxynitrides, the interface's own dipole and the other properties are unchecked.", "properties": {"barrier for holes": {"bar": "missed, with an error in a change of 0.63 eV, where 0.5 was allowed and predicting no change gives 1.03", "least_change_taken_as_resolved": "0.65 eV"}}, "failed": {"barrier for electrons": "an error in a change of 1.63 eV, against a bar of 0.50 and 1.60 for predicting no change"}}, "caveats": ["The hybrid's gaps of these glasses can miss those of real films by about 2 eV either way. Silica's is 9.9 eV against a measured 8.9 (Afanas'ev and Stesmans, 2000), and MgO's barriers on GaN are 2.3 eV for holes and 0.1 for electrons, against a measured 1.2 and 2.8 (Supardan and colleagues, 2019)."], "caution": "Some of these results are doubtful; see the notes after them.", "quench_ps": 14.1, "partly_crystallised": false, "density_g_cm3": 4.818, "optical_permittivity_zz": 3.743, "gap_ev": {"r2scan": 4.097, "hse06": 5.054, "dielectric_dependent_pbe0": 5.937, "dielectric_dependent_pbe0_with_vibrations": 5.869}, "cations": {"Mg": {"anions_around": 4.667, "median_bond_angstrom": 2.053}, "Y": {"anions_around": 6.417, "median_bond_angstrom": 2.291}}, "largest_force_left_ev_angstrom": 0.016, "structure_from_learned_potential": {"lattice_angstrom": [[11.528, 0.0, 0.0], [0.0, 11.528, 0.0], [0.0, 0.0, 11.528]], "sites_fractional": [["Y", 0.7345, 0.0643, 0.7785], ["O", 0.1178, 0.4874, 0.969], ["O", 0.4456, 0.4437, 0.7576], ["Y", 0.0916, 0.3406, 0.6188], ["Y", 0.2775, 0.3885, 0.908], ["Y", 0.7934, 0.3545, 0.8014], ["O", 0.1281, 0.2067, 0.9394], ["Y", 0.1676, 0.6821, 0.3401], ["Y", 0.413, 0.4375, 0.1758], ["O", 0.2526, 0.3359, 0.1088], ["Mg", 0.9681, 0.8035, 0.4626], ["O", 0.9895, 0.1165, 0.3904], ["Y", 0.7178, 0.4836, 0.0845], ["Y", 0.2332, 0.8297, 0.6092], ["Y", 0.3999, 0.2496, 0.4402], ["Y", 0.5027, 0.8724, 0.7495], ["Y", 0.8892, 0.7577, 0.0661], ["Y", 0.1693, 0.0269, 0.4027], ["Y", 0.3204, 0.5238, 0.6159], ["O", 0.5552, 0.357, 0.0701], ["O", 0.0762, 0.9642, 0.822], ["O", 0.9489, 0.4466, 0.7016], ["O", 0.8312, 0.921, 0.9161], ["Y", 0.2678, 0.143, 0.1015], ["O", 0.1128, 0.1575, 0.6445], ["O", 0.906, 0.6812, 0.8859], ["Mg", 0.4813, 0.2701, 0.7387], ["O", 0.0548, 0.6764, 0.161], ["O", 0.8082, 0.1968, 0.6413], ["O", 0.2461, 0.0053, 0.232], ["O", 0.3293, 0.767, 0.2754], ["O", 0.6929, 0.652, 0.456], ["O", 0.0076, 0.4083, 0.2205], ["O", 0.735, 0.1679, 0.3756], ["Y", 0.2518, 0.8299, 0.8874], ["O", 0.241, 0.2051, 0.3437], ["O", 0.8246, 0.9132, 0.4307], ["O", 0.7168, 0.4454, 0.639], ["O", 0.996, 0.917, 0.098], ["Y", 0.4514, 0.7024, 0.0643], ["O", 0.0702, 0.9133, 0.5572], ["Y", 0.0286, 0.3337, 0.0476], ["O", 0.1385, 0.727, 0.7621], ["Y", 0.6736, 0.7421, 0.2612], ["Y", 0.5807, 0.5663, 0.6776], ["Y", 0.215, 0.0976, 0.8004], ["O", 0.0663, 0.8712, 0.3249], ["Y", 0.4223, 0.946, 0.2741], ["O", 0.8112, 0.6168, 0.1868], ["Mg", 0.5341, 0.422, 0.9116], ["O", 0.7628, 0.4181, 0.4067], ["O", 0.756, 0.3243, 0.1802], ["Mg", 0.7311, 0.6705, 0.8725], ["O", 0.4995, 0.1023, 0.3559], ["O", 0.6563, 0.7321, 0.7344], ["Y", 0.6401, 0.0189, 0.4502], ["O", 0.9423, 0.166, 0.1325], ["O", 0.3676, 0.2189, 0.8585], ["O", 0.2467, 0.6629, 0.5056], ["O", 0.4375, 0.789, 0.9041], ["O", 0.781, 0.8765, 0.1816], ["O", 0.8461, 0.9499, 0.6741], ["Y", 0.6608, 0.9247, 0.0288], ["O", 0.6722, 0.5107, 0.8767], ["O", 0.8982, 0.7153, 0.6094], ["O", 0.4475, 0.1242, 0.1137], ["O", 0.3959, 0.515, 0.9994], ["O", 0.5775, 0.007, 0.8732], ["Y", 0.8824, 0.2855, 0.3164], ["Y", 0.1659, 0.8596, 0.1476], ["Y", 0.0459, 0.5655, 0.8139], ["Y", 0.8696, 0.5334, 0.5251], ["O", 0.6213, 0.9644, 0.6263], ["O", 0.5058, 0.3536, 0.327], ["Mg", 0.6075, 0.5044, 0.3819], ["Y", 0.4353, 0.7206, 0.4452], ["O", 0.6813, 0.719, 0.0244], ["Mg", 0.9536, 0.5681, 0.2512], ["O", 0.4835, 0.5351, 0.5064], ["Mg", 0.5322, 0.1562, 0.9604], ["O", 0.2559, 0.7237, 0.0427], ["O", 0.5655, 0.8531, 0.3918], ["O", 0.9883, 0.635, 0.4028], ["Mg", 0.1819, 0.5802, 0.0952], ["Y", 0.9813, 0.0506, 0.963], ["O", 0.0029, 0.3779, 0.4577], ["Y", 0.7353, 0.8046, 0.5738], ["O", 0.5332, 0.8509, 0.1537], ["O", 0.2256, 0.9828, 0.9973], ["Y", 0.9489, 0.07, 0.5741], ["O", 0.6773, 0.1113, 0.0719], ["O", 0.3183, 0.9426, 0.7415], ["O", 0.3176, 0.917, 0.4626], ["O", 0.551, 0.5853, 0.2264], ["Y", 0.159, 0.373, 0.3344], ["O", 0.6181, 0.2625, 0.8395], ["O", 0.2451, 0.5269, 0.2546], ["O", 0.5195, 0.2288, 0.5827], ["Y", 0.9115, 0.99, 0.2609], ["Y", 0.5983, 0.2128, 0.2147], ["Mg", 0.7978, 0.2242, 0.0434], ["O", 0.8549, 0.1758, 0.8849], ["O", 0.2553, 0.3803, 0.5108], ["O", 0.4242, 0.7242, 0.6388], ["Y", 0.6906, 0.2907, 0.5305], ["O", 0.1928, 0.4511, 0.7422], ["O", 0.8597, 0.3924, 0.9808], ["Y", 0.9565, 0.8314, 0.7641]]}, "structure_after_r2scan": {"lattice_angstrom": [[11.607, 0.121, 0.188], [0.121, 11.264, -0.041], [0.188, -0.041, 11.676]], "sites_fractional": [["Y", 0.7367, 0.0662, 0.785], ["O", 0.1191, 0.4838, 0.9707], ["O", 0.444, 0.4381, 0.765], ["Y", 0.096, 0.3328, 0.6209], ["Y", 0.2845, 0.3905, 0.9064], ["Y", 0.7974, 0.3573, 0.8064], ["O", 0.1204, 0.1964, 0.9389], ["Y", 0.1809, 0.6917, 0.3379], ["Y", 0.4094, 0.4297, 0.169], ["O", 0.2572, 0.3296, 0.0968], ["Mg", 0.9724, 0.7971, 0.4618], ["O", 0.986, 0.1197, 0.3849], ["Y", 0.713, 0.4983, 0.0872], ["Y", 0.2353, 0.8372, 0.6013], ["Y", 0.3997, 0.276, 0.4473], ["Y", 0.5057, 0.8735, 0.7604], ["Y", 0.8916, 0.7553, 0.0658], ["Y", 0.169, 0.0395, 0.3943], ["Y", 0.3169, 0.5335, 0.6248], ["O", 0.5513, 0.3371, 0.062], ["O", 0.0787, 0.9523, 0.8234], ["O", 0.9541, 0.4431, 0.7058], ["O", 0.8315, 0.923, 0.9131], ["Y", 0.2808, 0.1359, 0.0724], ["O", 0.1126, 0.1452, 0.638], ["O", 0.9132, 0.6825, 0.8797], ["Mg", 0.4811, 0.2574, 0.742], ["O", 0.0521, 0.6793, 0.1639], ["O", 0.809, 0.1992, 0.6434], ["O", 0.2394, 0.0227, 0.22], ["O", 0.3242, 0.777, 0.2397], ["O", 0.6517, 0.6672, 0.4506], ["O", 0.0076, 0.4075, 0.2262], ["O", 0.725, 0.1698, 0.3831], ["Y", 0.2517, 0.816, 0.8768], ["O", 0.2415, 0.2186, 0.3664], ["O", 0.8359, 0.9106, 0.4348], ["O", 0.7252, 0.4528, 0.6464], ["O", 0.9938, 0.9179, 0.0975], ["Y", 0.4327, 0.7053, 0.0747], ["O", 0.0648, 0.9031, 0.5617], ["Y", 0.03, 0.3312, 0.052], ["O", 0.1513, 0.7094, 0.7446], ["Y", 0.6669, 0.7483, 0.258], ["Y", 0.5776, 0.5661, 0.686], ["Y", 0.2086, 0.0915, 0.7968], ["O", 0.0711, 0.8729, 0.3237], ["Y", 0.419, 0.9563, 0.2647], ["O", 0.8114, 0.6183, 0.1966], ["Mg", 0.5378, 0.4187, 0.9126], ["O", 0.7638, 0.4245, 0.4154], ["O", 0.7471, 0.334, 0.187], ["Mg", 0.7391, 0.6713, 0.8685], ["O", 0.4824, 0.1175, 0.3558], ["O", 0.6593, 0.7332, 0.736], ["Y", 0.606, 0.0403, 0.4653], ["O", 0.9353, 0.1703, 0.1343], ["O", 0.3624, 0.2091, 0.8624], ["O", 0.2673, 0.6697, 0.496], ["O", 0.436, 0.7819, 0.9075], ["O", 0.7805, 0.8792, 0.1823], ["O", 0.8433, 0.9479, 0.674], ["Y", 0.6636, 0.9234, 0.0302], ["O", 0.6725, 0.5108, 0.8795], ["O", 0.8934, 0.7099, 0.6019], ["O", 0.455, 0.108, 0.1168], ["O", 0.402, 0.5147, 0.001], ["O", 0.5806, 0.0069, 0.8796], ["Y", 0.8762, 0.2869, 0.3148], ["Y", 0.1657, 0.8638, 0.1402], ["Y", 0.0507, 0.5583, 0.8175], ["Y", 0.882, 0.5226, 0.5353], ["O", 0.6179, 0.9641, 0.6323], ["O", 0.5042, 0.3615, 0.3191], ["Mg", 0.6058, 0.5005, 0.3767], ["Y", 0.4566, 0.7213, 0.457], ["O", 0.7016, 0.7143, 0.0252], ["Mg", 0.9553, 0.5738, 0.2567], ["O", 0.4856, 0.509, 0.5194], ["Mg", 0.5466, 0.1633, 0.9719], ["O", 0.2425, 0.7159, 0.03], ["O", 0.557, 0.8731, 0.3859], ["O", 0.0072, 0.6249, 0.4062], ["Mg", 0.1737, 0.5765, 0.0973], ["Y", 0.9748, 0.0482, 0.9626], ["O", 0.9984, 0.3697, 0.4679], ["Y", 0.7342, 0.8109, 0.5711], ["O", 0.5362, 0.8478, 0.1516], ["O", 0.2303, 0.9723, 0.9863], ["Y", 0.9395, 0.0652, 0.5638], ["O", 0.6845, 0.1125, 0.0732], ["O", 0.3212, 0.9391, 0.7363], ["O", 0.3124, 0.9191, 0.45], ["O", 0.5535, 0.5831, 0.2153], ["Y", 0.1511, 0.3829, 0.3459], ["O", 0.6198, 0.2588, 0.8329], ["O", 0.2455, 0.5264, 0.2493], ["O", 0.5209, 0.2173, 0.5804], ["Y", 0.9108, 0.9863, 0.2639], ["Y", 0.5978, 0.211, 0.2191], ["Mg", 0.7976, 0.2329, 0.0485], ["O", 0.8531, 0.1798, 0.8867], ["O", 0.2473, 0.3986, 0.515], ["O", 0.4337, 0.7202, 0.6419], ["Y", 0.6914, 0.2982, 0.541], ["O", 0.1959, 0.4383, 0.7455], ["O", 0.8616, 0.3978, 0.9858], ["Y", 0.9603, 0.8279, 0.7521]]}, "notes_on_the_results": {"known_limit": "Against 12 measured cases on GaN and SiC, ten of this method's conduction edges were within about 0.8 eV, as often high as low. MgO's was about 3 eV too low, and that of an oxide of Al and Ti 1.5 eV too high. So a change in the barrier for electrons between insulators was no better than predicting none. "}, "run_times": ["r²SCAN and HSE06 on the channel's crystal in our DFT code (8 atoms): 8 s on 16 vCPUs (Intel Xeon).", "melt, quench and vibrations of the glass with PET-MAD, 6 runs (108 atoms): 1,664 to 1,764 s each on 4 vCPUs (AMD EPYC).", "r²SCAN relaxation of the glass in our DFT code, 6 runs (108 atoms): 193 to 602 s each on 16 vCPUs (AMD EPYC, Intel Xeon).", "levels of the glass in our DFT code, once with HSE06 and twice with dielectric-dependent PBE0, 6 runs (108 atoms): 225 to 496 s each on 16 vCPUs (AMD EPYC, Intel Xeon).", "melt and quench of the insulator on the channel with PET-MAD, 10 runs (276 atoms): 1,029 to 1,886 s each on 16 vCPUs (AMD EPYC).", "r²SCAN relaxation of the stack in our DFT code, 10 runs (372 atoms): 174 to 323 s each on 16 vCPUs (AMD EPYC)."]}